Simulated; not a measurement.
{"material": "Ia-3 Lu₂O₃(110) on Fm-3m NiSi₂(110)", "what": "A dielectric film's permittivity, and the inverse capacitance of its ideal interface, calculated in r²SCAN+rVV10", "check_against_measurements": "The interface capacitance from this method failed its check against measurements, so it is only an ideal, abrupt interface's and shouldn't be taken for a real device's. On six measured capacitors it did worse than guessing, being about 60 m²/F too low for two of amorphous Al₂O₃, for which sapphire stood in, and from 7 too low to 9 too high for the others. The permittivities were far better than guessing, but also missed the bars that were set beforehand: the static one through a few crystals with soft modes, and the electronic one narrowly.", "cell": {"method": "Both lattices are from r²SCAN+rVV10 in VASP, and the electrode is strained to fit the film. This is the pair's smallest fit, whose faces needn't be those that would grow. The learned potential PET-MAD, with D3's dispersion, relaxed 32 placings and chose the endings and how the two lie. r²SCAN+rVV10 in our DFT code then relaxed the stack to 0.01 eV/Å, within any symmetry that it nearly had, and with the electrode's last 3 Å held where that potential left it. The DFT runs have no spin. It wasn't searched for unstable modes, and nothing tests whether the two would react.", "film": {"bulk_lattice_lengths_A": [10.239, 10.239, 10.239], "atoms": 140, "thickness_between_outer_atoms_A": 24.4, "plane_at_the_interface_before_relaxing": "4 O and 3 Lu"}, "electrode": {"bulk_lattice_lengths_A": [5.375, 5.375, 5.375], "atoms": 60, "thickness_between_outer_atoms_A": 8.8, "plane_at_the_interface_before_relaxing": "4 Ni and 8 Si", "strain_in_the_plane": "−4.7% and −4.7%"}, "shortest_distance_across": "1.72 Å, from the electrode's Si to the film's O"}, "definitions": "The permittivity is along the film's normal. For a film of thickness t, 1/C per area is t/(ε ε₀) plus this one interface's inverse capacitance, and a capacitor's other interface adds its own. t counts from where the film would begin if all its atoms had the density of its middle, and each Å by which that plane is moved into the film adds 11.29/ε m²/F. A negative value only means that the film acts thinner than t. The added oxide thickness is the same quantity in Å of SiO₂. The electrode's imperfect screening is included. A small part of that, the Fermi level's rise within its bands, was worked out from its levels outside the program. Here t counts from 0.95 Å above the electrode's highest atom. Our DFT code's own output counts t from the input's dielectric_boundary, midway between the two sides, and lacks that small part, so it prints another value.", "with_relaxed_ions": {"method": "r²SCAN+rVV10, on 3×3 k-points with 0.15 eV of Gaussian smearing. A charged sheet over the film draws in 3×10¹² electrons per cm², and the values come from a straight line through the potential's change in the film. The ions relax in its field, at 0 K, with the film free along its normal and in shear but clamped in its plane. Constant forces cancel those that the first relaxation left.", "program": "Our DFT code (PAW, 500 eV)", "known_error": "The permittivity was a median of 4% from measurements at room temperature, on 39 crystals, but four of the five measured above 30 came out 18 to 110% too high. The inverse capacitance failed its check, and in trials on about 40 stacks a thicker film, a tighter relaxation or an electrode's finer k-mesh moved it by up to 0.8 m²/F, but for one that then fell into another structure.", "errors_from_the_lines_bend_and_any_leak_alone": {"permittivity": 0.02, "inverse_capacitance_m2_per_F": 0.02}, "static_permittivity": 12.4, "inverse_interface_capacitance_m2_per_F": 1.4, "added_oxide_thickness_A": 0.5}, "with_frozen_ions": {"method": "r²SCAN+rVV10, on 3×3 k-points with 0.15 eV of Gaussian smearing. A charged sheet over the film draws in 3×10¹² electrons per cm², and the values come from a straight line through the potential's change in the film. The ions are frozen.", "program": "Our DFT code (PAW, 500 eV)", "known_error": "The permittivity was 5% too high on average, against 36 measured crystals. This inverse capacitance wasn't compared with measurements. A k-mesh twice as fine moved it by up to 0.3 m²/F on ten electrodes. VASP repeated it within 0.5 on five of the six stacks that had a value in both codes.", "warnings": ["Some of these results are doubtful; see the notes after them."], "errors_from_the_lines_bend_and_any_leak_alone": {"permittivity": 0.002, "inverse_capacitance_m2_per_F": 0.02}, "electronic_permittivity": 3.93, "inverse_interface_capacitance_m2_per_F": 2.2, "added_oxide_thickness_A": 0.7, "notes_on_the_results": {"warnings": ["The gate stack's results may be far off because 1.0% of the carriers leaked into the film. Try fewer carriers or a smaller smearing width. If the film atoms closest to the channel are conducting, move dielectric_boundary past them."]}}, "bulk_crystal": {"method": "The dielectric response of the film's bulk crystal in r²SCAN+rVV10, along the film's normal, at 0 K and in a fixed cell", "program": "our DFT code", "known_error": "Against measurements, the electronic value was 5% too high on average (41 crystals). The static one was a median of 5% off (43), but up to 60% too high where a mode is soft, and over three times too high in rutile.", "pressure_at_this_lattice_GPa": 4.4, "static_permittivity": 11.8, "electronic_permittivity": 3.94}, "structure": {"about": "As relaxed above. The first 140 atoms are the film's.", "cell_in_the_plane_A": [[8.868, 0.0], [-2.956, 8.36]], "symbols": "Lu O O O Lu Lu O O O Lu O Lu O O Lu Lu O O Lu O Lu O O O Lu Lu O O O Lu O Lu O O Lu Lu O O Lu O Lu O O O Lu Lu O O O Lu O Lu O O Lu Lu O O Lu O Lu O O O Lu Lu O O O Lu O Lu O O Lu Lu O O Lu O Lu O O O Lu Lu O O O Lu O Lu O O Lu Lu O O Lu O Lu O O O Lu Lu O O O Lu O Lu O O Lu Lu O O Lu O Lu O O O Lu Lu O O O Lu O Lu O O Lu Lu O O Lu O Ni Si Si Ni Si Si Ni Si Si Ni Si Si Ni Si Si Ni Si Si Ni Si Si Ni Si Si Ni Si Si Ni Si Si Ni Si Si Ni Si Si Ni Si Si Ni Si Si Ni Si Si Ni Si Si Ni Si Si Ni Si Si Ni Si Si Ni Si Si", "positions_A": "7.60 0.82 40.65; 2.29 3.60 40.71; -0.93 4.98 40.71; 0.88 0.83 40.64; -1.67 7.03 40.44; 4.23 2.89 40.43; 0.39 7.39 40.32; 4.93 7.18 40.36; 5.50 1.19 40.52; 1.17 5.36 40.26; 5.19 4.13 39.10; 1.31 2.24 39.11; 7.88 2.03 38.96; 2.51 6.41 38.82; 1.54 8.36 38.87; 7.38 4.19 38.78; 3.44 1.98 38.70; -1.98 6.34 38.45; 4.61 6.17 38.48; 0.68 4.30 38.44; 4.65 3.01 37.12; 0.48 7.37 37.09; 1.02 1.30 37.10; 5.49 0.94 37.01; 7.61 1.36 36.89; 1.67 5.54 36.91; 4.95 7.58 36.81; 6.74 3.46 36.75; 3.80 4.97 36.73; -1.64 7.51 36.66; 0.83 4.22 35.40; 4.28 0.17 35.34; 3.69 2.37 35.31; 6.64 6.00 35.16; 1.50 2.13 35.09; 4.46 6.30 35.07; 2.27 6.62 34.99; 8.18 1.88 34.83; -1.28 4.08 34.82; 2.15 0.05 34.75; 1.69 5.12 33.48; 5.10 7.62 33.40; 5.10 0.78 33.39; 3.95 5.03 33.32; 4.25 2.88 33.23; -1.65 7.09 33.24; 6.38 3.32 33.15; 1.99 2.98 33.09; -0.44 5.27 33.07; 7.22 1.22 32.98; -0.69 8.32 31.72; 4.26 6.43 31.64; 1.99 6.24 31.63; -0.43 2.26 31.48; 7.41 4.22 31.40; 4.45 0.03 31.40; 6.38 6.17 31.31; 3.96 2.19 31.16; 1.69 2.00 31.15; 6.64 0.12 31.07; -1.27 7.22 29.81; 6.38 3.17 29.72; 3.96 5.45 29.71; -0.43 5.12 29.64; 1.70 5.55 29.56; 7.60 1.35 29.56; 2.00 3.40 29.47; 0.86 7.65 29.40; 0.85 0.81 29.39; 4.26 3.31 29.31; 3.80 8.40 28.05; 7.22 4.36 27.97; -2.22 6.56 27.96; 3.68 1.81 27.80; 4.45 6.31 27.72; 1.50 2.13 27.72; -0.69 2.44 27.63; 2.26 6.06 27.48; 1.68 8.25 27.47; 5.11 4.22 27.39; 7.60 0.95 26.13; 2.14 3.44 26.05; -0.82 4.97 26.04; 0.99 0.86 25.97; -1.66 7.07 25.88; 4.26 2.90 25.88; 0.47 7.50 25.79; 4.94 7.16 25.72; 5.48 1.08 25.71; 1.31 5.40 25.63; 5.22 4.14 24.37; 1.30 2.26 24.29; 7.90 2.07 24.28; 2.53 6.44 24.13; 4.45 0.04 24.04; -1.46 4.22 24.04; 3.42 1.99 23.96; -1.95 6.37 23.81; 4.65 6.18 23.79; 0.73 4.30 23.72; 4.64 3.04 22.45; 0.47 7.35 22.37; 1.00 1.28 22.36; 5.48 0.94 22.28; 7.60 1.36 22.21; 1.69 5.54 22.21; 4.96 7.58 22.11; 6.77 3.47 22.05; 3.82 4.99 22.03; -1.65 7.49 21.95; 0.83 4.22 20.70; 4.26 0.18 20.60; 3.69 2.38 20.60; 6.64 5.99 20.43; 1.49 2.13 20.37; 4.46 6.31 20.35; 2.29 6.64 20.30; 8.15 1.86 20.14; -1.27 4.07 20.12; -0.83 8.39 20.06; 1.72 5.15 18.78; 5.08 7.58 18.60; 5.05 0.81 18.64; 3.98 5.04 18.60; 4.25 2.91 18.53; -1.64 7.08 18.49; 6.38 3.34 18.40; 2.03 3.01 18.40; -0.42 5.26 18.34; 7.20 1.21 18.29; 2.28 0.08 17.20; 4.21 6.44 16.89; 2.07 6.39 17.12; -0.37 2.30 17.03; -1.34 4.15 16.76; 1.40 8.32 16.71; 6.43 6.12 16.54; 3.92 2.30 16.42; 1.62 1.95 16.58; 6.62 0.19 16.36; 1.55 2.21 6.12; 0.87 4.38 6.00; 2.23 6.31 6.00; 1.55 5.35 8.11; 3.79 5.38 7.99; 2.27 3.22 7.99; 1.56 2.23 9.96; 0.84 4.35 10.06; 2.27 6.37 10.03; 1.55 5.37 11.96; 3.81 5.44 12.06; 2.30 3.24 11.98; 1.70 2.19 13.91; 0.92 4.37 14.08; 2.23 6.40 13.98; 4.50 0.12 6.12; 3.82 2.29 6.00; 5.19 4.22 6.00; 4.51 3.26 8.11; 6.75 3.29 7.99; 5.22 1.13 7.99; 4.52 0.12 9.95; 3.81 2.25 10.05; 5.23 4.29 10.01; 4.54 3.32 11.92; 6.77 3.32 12.07; 5.26 1.17 11.99; 4.48 0.24 13.92; 3.94 2.35 14.70; 5.20 4.28 13.98; -1.41 4.30 6.12; -2.09 6.47 6.00; 2.23 0.04 6.00; -1.41 7.44 8.11; 0.83 7.47 7.99; -0.69 5.32 7.99; -1.40 4.31 9.98; -2.13 6.44 10.04; 2.28 0.11 10.00; -1.37 7.47 11.89; 0.86 7.52 12.03; -0.71 5.35 12.03; -1.36 4.34 13.97; 6.62 6.36 14.82; -0.82 8.24 14.01; 4.50 6.39 6.12; 6.78 0.20 6.00; -0.72 2.13 6.00; 7.46 1.17 8.11; 0.83 1.20 7.99; 5.22 7.41 7.99; 4.50 6.39 9.97; 6.76 0.16 10.05; -0.67 2.20 9.99; 7.51 1.22 11.87; 0.87 1.22 12.03; 5.24 7.44 12.03; 4.49 6.49 13.97; 6.74 0.24 14.65; -0.70 2.10 13.95"}, "run_times": ["structure search with the learned potential PET-MAD and D3 (200 atoms): 697 s on 16 vCPUs (AMD EPYC).", "r²SCAN+rVV10 relaxation of the stack in our DFT code (200 atoms): 603 s on 32 vCPUs (AMD EPYC).", "r²SCAN+rVV10 gating of the stack with frozen ions in our DFT code (200 atoms): 1,340 s on 32 vCPUs (AMD EPYC).", "r²SCAN+rVV10 gating of the stack with relaxed ions in our DFT code (200 atoms): 5,355 s on 60 vCPUs (Intel Xeon).", "r²SCAN+rVV10 dielectric response of the bulk crystal in our DFT code (40 atoms): 186 s on 32 vCPUs (AMD EPYC)."]}